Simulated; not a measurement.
{"formula": "Mg5CdO6", "space_group": "C2/m", "property": "point defect", "of": {"defect": "interstitial Cd"}, "method": {"name": "HSE06 supercell at one k-point, with the atoms held where r²SCAN left them after a search in PBEsol, and corrected for its size", "program": "VASP 6.6.1, with our DFT code for the band gap and the permittivities, and pydefect 0.10.1 for the correction"}, "notes": ["Charges from +2 to −2 were calculated, in a supercell of 96 atoms whose images lie 10.6 Å apart. There, at one mean-value k-point, away from Γ, VASP relaxed twelve defect structures with PBEsol, and then, with r²SCAN, the best at each charge that the defect held. A relaxation stops, often at its first step in the second functional, once it is predicted to gain under 4 meV more in the first or 8 meV in the second, and that gain is counted. One that runs out of steps may have up to 50 meV left. The size correction (after Kumagai and Oba) uses a static permittivity of 12.3 to 13.0 by axis.", "Only its likeliest places were calculated, so a lower one may have been missed. Only the nearest neighbours are listed, so longer bonds may be left out.", "The remaining notes are on the crystal's structure and ground state.", "The gap in r²SCAN is typically 20 to 30% too narrow, by our tests."], "caution": "Some of these results are doubtful; see the notes after them.", "values": {"host_band_gap_eV": 4.55, "stable_charges": [2, 0], "further_charges_may_be_stable": true, "transition_levels": [{"charges": "+2/0", "above_valence_band_eV": 3.86, "below_conduction_band_eV": 0.69}]}, "structure": {"cell": {"a": 5.284, "b": 9.145, "c": 5.275, "beta": 109.63}, "sites": [["Mg", "2a", 0, 0, 0], ["Mg", "4g", 0, 0.3331, 0], ["Mg", "4h", 0, 0.1675, 0.5], ["Cd", "2d", 0, 0.5, 0.5], ["O", "4i", 0.2371, 0, 0.7657], ["O", "8j", 0.2373, 0.1761, 0.2434]], "relaxed_in": "r²SCAN", "starting_structure": "a calculated one from the Alexandria database"}, "ground_state": {"method": "r²SCAN", "program": "our DFT code", "energy_above_hull_meV_per_atom": 55, "magnetic_order": "none"}, "notes_on_the_results": {"notes": ["VASP then ran HSE06 on four of the defect's structures and on the perfect cell, with the atoms held. Those are the states that were stable in r²SCAN or might become so, and the hybrid hasn't tested any other charge. The valence-band top is the perfect cell's highest level, moved by r²SCAN's step from its k-point to the true top, and the gap of 4.6 eV is HSE06's by our DFT code.", "As the Fermi level rises through the gap, the defect's charge goes from +2 to 0. (+2/0) lies 3.86 eV above the valence-band top and 0.69 eV below the conduction-band bottom. It takes more than one electron at once, but there the charge +1 lies 0.08 eV higher, so near that a negative U isn't shown. No negative state was found to be stable in the gap (though the crossing (0/−1) lies only 0.44 eV inside the conduction band).", "Counting from the valence-band top, the study from r²SCAN's energies, in the same gap, has (+2/+1) at 3.25 eV; (+1/0) unsettled at 4.51 eV. That study's energy at a charge of +1 isn't plain r²SCAN's, whose self-interaction tends to spread a carrier. The trapped electron's energy is taken from its orbital, as calculated in the same structure without that carrier. Not all of that study's levels are settled.", "At a charge of +2, it has 6 O at 2.13 to 2.57 Å and 1 Mg at 2.35 Å, and one Mg atom has moved 1.9 Å away from it. At a charge of 0, it has 4 O at 2.09 to 2.50 Å and 3 Mg at 2.32 to 2.44 Å, and one O atom has moved 1.2 Å away from it.", "With self-interaction taken out, the study in r²SCAN traps an electron 1.30 eV from the conduction-band bottom, at a charge of +1. Methods can differ by half an eV or more on such a carrier, even on one structure.", "HSE06 often makes so wide a gap too narrow, by a few tenths of an eV or, in the widest, by over 2 eV, so levels may lie further from one edge or both than is given, and one just inside the true gap may be missed."], "on_the_method": {"known_error": "This sort of defect wasn't checked systematically, but donors' levels deeper than 0.1 eV were 0.3 eV from measured ones on average, and anion vacancies' 0.5 eV."}}, "run_times": {"this_property": ["Our DFT code, r²SCAN single point (12 atoms, 100 k-points): 6 s on 4 vCPUs (AMD EPYC).", "Our DFT code, HSE06 single point with band energies (12 atoms, 36 k-points, bands at 1 k-point): 17 s on 16 vCPUs (AMD EPYC).", "Our DFT code, r²SCAN single point with band energies (12 atoms, 180 k-points, bands at 4 k-points): 9 s on 4 vCPUs (AMD EPYC).", "Our DFT code, r²SCAN DFPT Γ-point phonons, permittivity and Born charges with their ground state (12 atoms, 100 k-points, further k-points of its own for the field's response): 24 s on 16 vCPUs (AMD EPYC).", "pydefect, finite-size charge corrections, 23 runs: 2 to 6 s each on 4 vCPUs, summing to 68 s.", "Its runs, timed or not, include those on the perfect crystal, and the semilocal search for the defect's structures."]}}